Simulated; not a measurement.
{"formula": "KMnAcCl6", "space_group": "P-31c", "property": "magnetocrystalline anisotropy and orbital moments", "method": {"name": "r²SCAN with spin–orbit coupling, in the projected form, by second variation", "program": "dft", "known_error": "On insulators with first-row d³ or high-spin d⁵ ions in our tests, it missed the measured anisotropy by up to 0.35 meV per magnetic atom. On eight of those in the DFT code, second variation missed by up to 0.13 meV, which was half of that crystal's measured value, and gave the wrong sign for one with a tiny anisotropy. r²SCAN has no unique form for spins that can tilt. On 60 random magnets with small cells, in the DFT code but with older PAW data and coarser k-meshes, the spin–orbit part in its multicollinear form, which we trust less, differed from the projected form's by a median of 21%, and had the other sign for 6. In the projected form, second variation came within 10% of self-consistent runs for 56 of the 58 of those that had both."}, "notes": ["These values belong to the calculated collinear order, which may well not be the real one, and another order would have others.", "The anisotropy is for 0 K, and includes the dipolar energy. We haven't tested the orbital moments against measurements.", "The remaining notes are on the crystal's structure and ground state.", "In our tests on five chlorides and bromides, the gap in r²SCAN with a U was up to 1.5 eV too narrow.", "r²SCAN+U+rVV10 can choose the wrong magnetic order, or give one to a crystal that really has none."], "caution": "Some of these results are doubtful; see the notes after them.", "values": {"anisotropy_constant_MJ_per_m3": -0.017, "anisotropy_energy_meV_per_magnetic_atom": -0.029, "easy_plane_at_right_angles_to": "c", "direction_is_clear_of_the_known_error": false, "orbital_moments_μB": {"spins along c": {"Mn": 0.004}, "spins along [1 −1 0]": {"Mn": 0.004}}}, "structure": {"cell": {"a": 7.112, "c": 12.676}, "sites": [["K", "2b", 0, 0, 0], ["Mn", "2c", "1/3", "2/3", 0.25], ["Ac", "2d", "2/3", "1/3", 0.25], ["Cl", "12i", 0.0361, 0.3812, 0.1326]], "relaxed_in": "r²SCAN+U+rVV10 (U = 1.7 eV on Mn)", "starting_structure": "a calculated one from the Alexandria database"}, "ground_state": {"method": "r²SCAN+U+rVV10", "program": "dft", "energy_above_hull_meV_per_atom": 103, "magnetic_order": "antiferromagnetic", "kind_of_order_is_decided_in_this_method": false}, "notes_on_the_results": {"notes": ["In the calculated order, spins are parallel out to 7.11 Å, and opposed in all of the Mn–Mn pairs at 7.55 Å and in all at 10.37 Å. The real crystal's pattern can be another.", "Spin–orbit coupling is added to the collinear state by second variation. In r²SCAN the spin moments within atomic spheres are Mn ±4.47, Cl ±0.03 μB. This calculation leaves out the U, so its moments and gap differ from the ground state's. Without spin–orbit coupling, and on a rough k-mesh, the gap is about 3.9 eV.", "The spins come out lying in the plane at right angles to c. Along c they cost 0.0291 meV per magnetic atom more, so K = −0.0168 MJ/m³. K is less than semilocal functionals usually miss by in an insulator, so which direction is easier isn't settled.", "In meV per magnetic atom, the energy along [1 −1 0] less that along c is made of +0.0000 from spin–orbit coupling in second variation and −0.0292 from the dipolar fields between the atoms (without a sample's shape). Half the change in each element's spin–orbit energy is K −0.0001, Mn −0.0007, Ac +0.0003, Cl +0.0003. That splits what two elements cause together equally between them, and would add up to the first part if second order were exact. Here the shares add up to −0.0002, which is far from it, so they are at best a rough guide to which element causes the anisotropy.", "Orbital moments are means over a site's atoms, projected on orthogonalised (Löwdin) atomic orbitals, in second variation, and positive where parallel to the atom's spin.", "The dipolar part is summed over the spin density of the run without spin–orbit coupling. It leaves out each atom's field on itself, taking an atom to be all the points that lie nearest to it. With touching spheres as the atoms, it would be −0.0293 meV per magnetic atom, in place of −0.0292.", "In its projected form, r²SCAN sees the spin density only along the direction that is being tested, so a tilt of the spins away from that direction has no exchange field.", "By the DFT code's own check, second variation's spin–orbit part may be off even in sign, through terms of higher order in the coupling or too coarse a k-mesh.", "The finest k-mesh has 256 points, with a smearing of 0.05 eV. The directions are compared by their free energies at that smearing. The PAW data and the cutoff, of 528 eV, are the defaults of the DFT code.", "The remaining notes are on the crystal's structure and ground state.", "The magnetic order is undecided, since the lowest states are too close to rank with confidence. The spins lie 7.1 Å or more apart and hardly couple, so they would be paramagnetic at all but the lowest temperatures.", "The gap depends on the order: in r²SCAN+U+rVV10 and on the same k-points, another state, with a net moment of 5.0 μB per formula unit, has a gap that is 0.11 eV narrower."]}, "run_times": {"this_property": ["r²SCAN single point (18 atoms, 32 k-points, spin-polarised): 17 s on 8 vCPUs (Intel Xeon).", "NumPy and SciPy, dipolar sum over the spin density: 16 s on 8 vCPUs (Intel Xeon).", "r²SCAN single point with force-theorem magnetic anisotropy, continued from the converged state, 2 runs (18 atoms, 32 k-points, spin-polarised): 41 s and 1.9 min (256-point k-mesh for the non-self-consistent bands) on 8 vCPUs (Intel Xeon).", "Together these used 25 vCPU-minutes."]}}